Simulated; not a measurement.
{"title": "Si in place of Sb, by its depth in InSb(110)", "sort": "surface segregation", "process": "epitaxy on InSb from the vapour, or its doping, pretreatment or contamination", "equation": "Si (deep) + Sb (shallow) → Si (shallow) + Sb (deep)", "surface": "InSb(110): unreconstructed, and the face of cleavage rather than the usual one of growth. It is clean.", "series": [{"series": "surface segregation, as the crystal changes (dopant: Si; its sublattice: anion sites; face: (110); cover: none)", "what_changes": "the crystal", "here": "InSb"}, {"series": "surface segregation, as its sublattice changes (dopant: Si; crystal: InSb; face: (110); cover: none)", "what_changes": "its sublattice", "here": "anion sites"}, {"series": "surface segregation, as the dopant changes (its sublattice: anion sites; crystal: InSb; face: (110); cover: none)", "what_changes": "the dopant", "here": "Si"}], "method": {"slab": "The slab has 9 atomic layers, and was built at the bulk's r²SCAN+rVV10 lattice constants. Its lowest layer is held, as is the underside's ending of H. The top's reconstruction and cover were chosen, and weren't tested against others. The dopant was relaxed from the lattice's sites, and from those with four neighbours in the lattice also with one bond stretched. No other form, such as an interstitial, was searched for. For this record DFT relaxed all but the 24 held atoms of the slab's 120 (In₅₄SiSb₅₃H₁₂), in a periodic cell of 13.83 by 13.04 Å at 90° (1.80 nm²) that is 32.5 Å high.", "dft": "Plane-wave PAW DFT in our DFT code, with a cutoff of 510 eV (around which the plane waves fade out), a 2×2 mesh of k-points shifted from Γ by 0.5 and 0.5 of a step, Gaussian smearing of 0.02 eV and a dipole correction. Structures were converged on r²SCAN+rVV10's own forces, to 0.03 eV/Å unless a doubt says otherwise, by our optimiser, in which a learned potential only chooses the next point. Each energy is then a single point with a search for lower electronic states, magnetic ones included. The values in HSE06-D3(BJ), rev-vdW-DF2 and RPBE are such single points on r²SCAN+rVV10's structures, and not those methods' own minima or saddles. RPBE has no dispersion term, so can put a state that dispersion binds, as it does a large adsorbed molecule, far too high.", "search": "Each slab was relaxed by DFT from the built lattice, with no search for rebuilt forms, so a lower form may exist.", "warnings": "The optimiser's points go through the program's interface for dynamics, which can warn of a trajectory's energy whenever the search jumps to an unrelated structure. A real change of electronic state at a given structure shows against its single point, and is then listed as a doubt."}, "known_errors": ["This sort of step missed our check against measurements. Against 6 measured segregation enthalpies on Si(001) and Ge(001), r²SCAN+rVV10 was off by 0.29 eV on average (53% of their mean size), and too low in 4. On the same structures the error was 0.30 eV (53%) in HSE06-D3(BJ), 0.26 eV (47%) in rev-vdW-DF2, 0.28 eV (51%) in RPBE. Of 9 differences over 0.3 eV between those cases, r²SCAN+rVV10 had the right sign in 8, and was off by 0.39 eV (72%) on average. The references are all one laboratory's, from growth that may not have reached equilibrium, and no compound was checked.", "On our structures, mostly of non-metals, VASP's single points repeated 133 of r²SCAN+rVV10's barriers to 0.008 eV on average (1% of their mean size), and 159 reaction energies to 0.012 eV (1%). A finer k-mesh moved such values by under 0.01 eV on average (under 1%), and by 0.17 eV at most.", "Segregation energies can depend more on the k-mesh than that average, where the dopant gives a carrier. A dopant can also give its carrier to the surface's own states, and its energy then needn't have levelled off by the deep reference's layer.", "Energies are electronic ones, extrapolated to no smearing, with no zero-point, thermal or entropy terms and no spin–orbit coupling. They hold for this slab and coverage, and the slab's size wasn't varied for this case."], "values": [{"quantity": "segregation energy to the top atomic layer", "definition": "The neutral slab's energy with the Si atom there, less that with it in the sixth atomic layer, so it's negative where the shallower site is favoured. There is one Si atom to 180 Å² of the face, so neither state is the dilute bulk's.", "eV": {"r²SCAN+rVV10": 0.34, "HSE06-D3(BJ)": 0.04, "rev-vdW-DF2": 0.56, "RPBE": 0.55}, "agreement": "The slab's 3 methods with dispersion agree on the sign, and span 0.52 eV, or 153% of r²SCAN+rVV10's value. RPBE, without dispersion, has the same sign as r²SCAN+rVV10."}, {"quantity": "segregation energy to the second atomic layer", "definition": "As for the value before, at this site.", "eV": {"r²SCAN+rVV10": 0.02, "HSE06-D3(BJ)": -0.02, "rev-vdW-DF2": 0.06, "RPBE": 0.06}, "agreement": "The slab's 3 methods with dispersion lie on both sides of zero, and span 0.08 eV."}, {"quantity": "segregation energy to the third atomic layer", "definition": "As for the value before, at this site.", "eV": {"r²SCAN+rVV10": 0.06, "HSE06-D3(BJ)": 0.04, "rev-vdW-DF2": 0.07, "RPBE": 0.09}, "agreement": "The slab's 3 methods with dispersion agree on the sign, and span 0.03 eV. RPBE, without dispersion, has the same sign as r²SCAN+rVV10."}, {"quantity": "segregation energy to the fourth atomic layer", "definition": "As for the value before, at this site.", "eV": {"r²SCAN+rVV10": -0.01, "HSE06-D3(BJ)": -0.02, "rev-vdW-DF2": 0.0, "RPBE": 0.01}, "agreement": "The slab's 3 methods with dispersion span 0.02 eV."}], "notes": ["HSE06-D3(BJ)'s values are less sure, since the program warned of the state “Si in the second atomic layer”, the state “Si in the third atomic layer”, the state “Si in the fourth atomic layer” and the state “Si in the sixth atomic layer” (gap may close).", "In HSE06-D3(BJ) the atoms' moments differ much from r²SCAN+rVV10's in the state “Si in the third atomic layer”, the state “Si in the fourth atomic layer” and the state “Si in the sixth atomic layer”."], "states": {"about": "All of these are r²SCAN+rVV10's, unless a key names another method. An atom's number is its place in the cell, and a bonded neighbour is any atom within about 1.3 times the sum of the covalent radii, which at a saddle can be a mere contact. Atoms' moments are Hirshfeld's. A slab's gap and edges are those of the whole thin slab at its k-points, surface states and underside included, so they aren't the material's own. Those points omit Γ, so they can overstate even the slab's gap, and serve only to compare states. The dipole is the whole cell's, and is positive where its positive end is on top.", "each": [{"state": "Si in the top atomic layer", "formula": "In₅₄SiSb₅₃H₁₂", "forms_relaxed_by_dft": 1, "bonded_neighbours_Å": {"Si4": "In8 2.59, In7 2.59, In16 2.61"}, "bader_charges_e": {"Si4": -0.37}, "moments_muB": {"cell": 1.0, "Si4": 0.62}, "gap_eV": {"r²SCAN+rVV10": 0.84, "HSE06-D3(BJ)": 1.1}, "band_edges_from_the_vacuum_eV": {"r²SCAN+rVV10": {"highest_filled": -4.84, "lowest_empty": -3.99}, "HSE06-D3(BJ)": {"highest_filled": -4.94, "lowest_empty": -3.84}}, "dipole_e_Å": 0.28, "positions_Å": "Si4 2.31 4.88 25.70; In7 -0.03 5.92 25.33; In8 4.64 5.92 25.33; In16 2.31 3.22 23.69"}, {"state": "Si in the second atomic layer", "formula": "In₅₄SiSb₅₃H₁₂", "forms_relaxed_by_dft": 2, "bonded_neighbours_Å": {"Si20": "In8 2.57, In32 2.60, In23 2.60, In22 2.60"}, "bader_charges_e": {"Si20": -0.41}, "moments_muB": {"cell": 0.47}, "gap_eV": {"r²SCAN+rVV10": 0.02, "HSE06-D3(BJ)": 0.08}, "dipole_e_Å": 0.02, "positions_Å": "In8 4.61 6.16 25.14; Si20 4.61 8.12 23.46; In22 2.48 9.59 23.66; In23 6.74 9.59 23.66; In32 4.61 6.57 21.38"}, {"state": "Si in the third atomic layer", "formula": "In₅₄SiSb₅₃H₁₂", "forms_relaxed_by_dft": 2, "bonded_neighbours_Å": {"Si28": "In40 2.59, In31 2.60, In32 2.60, In16 2.61"}, "bader_charges_e": {"Si28": -0.4}, "gap_eV": {"r²SCAN+rVV10": 0.0, "HSE06-D3(BJ)": 0.06}, "dipole_e_Å": 0.1, "positions_Å": "In16 2.31 3.38 23.44; Si28 2.31 4.80 21.25; In31 0.18 6.30 21.20; In32 4.43 6.30 21.20; In40 2.31 3.30 19.14"}, {"state": "Si in the fourth atomic layer", "formula": "In₅₄SiSb₅₃H₁₂", "forms_relaxed_by_dft": 2, "bonded_neighbours_Å": {"Si44": "In56 2.58, In32 2.59, In46 2.60, In47 2.60"}, "bader_charges_e": {"Si44": -0.39}, "gap_eV": {"r²SCAN+rVV10": 0.0, "HSE06-D3(BJ)": 0.06}, "dipole_e_Å": 0.18, "positions_Å": "In32 4.62 6.56 21.01; Si44 4.61 8.06 18.90; In46 2.49 9.55 18.95; In47 6.74 9.55 18.95; In56 4.62 6.55 16.80"}, {"state": "Si in the sixth atomic layer", "formula": "In₅₄SiSb₅₃H₁₂", "forms_relaxed_by_dft": 2, "bonded_neighbours_Å": {"Si68": "In80 2.58, In56 2.59, In70 2.60, In71 2.60"}, "bader_charges_e": {"Si68": -0.39}, "gap_eV": {"r²SCAN+rVV10": 0.0, "HSE06-D3(BJ)": 0.06}, "dipole_e_Å": 0.33, "positions_Å": "In56 4.62 6.56 16.42; Si68 4.61 8.05 14.30; In70 2.49 9.54 14.29; In71 6.74 9.54 14.29; In80 4.61 6.54 12.21"}]}, "run_times": ["r²SCAN+rVV10 relaxation in our DFT code, with the learned potential PET-MAD choosing the steps, 9 runs (120 atoms): 376 to 915 s each on 32 vCPUs (AMD EPYC, Intel Xeon).", "r²SCAN+rVV10 single point in our DFT code, with a search for lower electronic states, 9 runs (120 atoms): 244 to 862 s each on 32 vCPUs (AMD EPYC, Intel Xeon).", "rev-vdW-DF2 single point in our DFT code, with a search for lower electronic states, 5 runs (120 atoms): 138 to 709 s each on 32 vCPUs (AMD EPYC, Intel Xeon).", "RPBE single point in our DFT code, with a search for lower electronic states, 5 runs (120 atoms): 168 to 396 s each on 32 vCPUs (AMD EPYC, Intel Xeon).", "HSE06-D3(BJ) single point in our DFT code, with a search for lower electronic states, 2 runs (120 atoms): 44 to 51 s each on one H100.", "HSE06-D3(BJ) single point in our DFT code, with a search for lower electronic states, 3 runs (120 atoms): 935 to 2,024 s each on 60 vCPUs (AMD EPYC, Intel Xeon)."]}